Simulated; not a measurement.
{"material": "amorphous Ni₇₆Si₁₂W₁₂", "nominal_atomic_percent": {"Ni": 76.0, "Si": 12.0, "W": 12.0}, "how_its_cells_were_made": "The learned potential PET-MAD-S 1.6 cooled 6 melts of about 100 atoms (starting temperature 2100 to 2400 K) at 23 to 210 K/ps, with its pressure corrected to DFT's, to 45% of their starting temperature, and then to 300 K in a few ps. VASP, in r²SCAN at one k-point, with collinear spin from a ferromagnetic start, then relaxed each glass's atoms and volume at 0 K. So fast a quench leaves more disorder than a real glass has, and the composition may really crystallise or unmix.", "cell": "Number 3 of 6. One cell's values scatter about the glass's.", "atoms_in_the_cell": {"Ni": 76, "Si": 12, "W": 12}, "structure": {"method": "A learned potential's quench, relaxed in r²SCAN by VASP.", "cubic_cell_side_angstrom": 10.424, "positions_angstrom": {"Ni": [[1.54, 3.58, 8.4], [9.42, 2.06, 4.66], [2.62, 9.69, 3.94], [5.39, 6.89, 5.56], [9.36, 0.89, 6.67], [8.91, 2.16, 0.07], [6.37, 8.65, 6.83], [2.28, 2.11, 10.42], [8.4, 2.31, 8.17], [4.05, 5.01, 5.19], [5.09, 2.77, 5.15], [3.2, 6.85, 10.07], [4.87, 9.64, 3.23], [3.91, 5.88, 1.84], [9.64, 5.36, 2.55], [1.69, 4.62, 5.92], [2.78, 3.15, 4.5], [2.45, 3.6, 2.21], [9.38, 2.74, 2.39], [6.75, 8.64, 4.49], [9.9, 8.29, 9.12], [2.89, 4.51, 0.07], [6.33, 6.38, 7.67], [7.07, 0.39, 7.29], [3.35, 0.91, 5.66], [5.34, 4.21, 7.22], [9.0, 6.46, 7.69], [6.61, 4.82, 5.25], [7.2, 1.75, 3.57], [0.22, 1.66, 8.91], [0.53, 3.85, 3.94], [5.78, 7.68, 2.38], [2.58, 6.9, 5.99], [5.23, 1.85, 7.43], [1.03, 7.94, 0.43], [5.21, 9.53, 0.88], [0.4, 7.91, 6.39], [8.78, 8.95, 6.85], [4.88, 3.71, 3.01], [7.25, 4.27, 2.89], [1.76, 7.79, 8.37], [0.42, 3.83, 0.63], [6.09, 9.41, 9.11], [0.58, 9.99, 7.72], [9.64, 6.23, 0.17], [2.45, 9.25, 6.5], [4.55, 10.07, 7.43], [4.72, 0.96, 9.73], [1.38, 10.18, 10.09], [10.04, 6.04, 5.13], [1.03, 9.62, 2.19], [7.72, 4.45, 7.38], [4.42, 2.66, 0.97], [3.29, 3.08, 6.78], [3.98, 3.11, 9.01], [9.2, 8.38, 4.42], [7.31, 9.79, 2.48], [5.77, 0.45, 5.2], [3.95, 1.49, 3.42], [7.09, 0.56, 0.26], [0.7, 5.78, 7.56], [5.8, 4.73, 0.8], [6.89, 2.63, 1.33], [9.89, 3.77, 6.49], [7.74, 8.56, 0.43], [1.13, 7.61, 3.74], [9.54, 10.01, 0.77], [7.79, 6.51, 3.74], [9.45, 0.24, 3.07], [7.56, 6.39, 1.4], [7.44, 5.48, 9.56], [3.14, 0.39, 1.48], [1.43, 5.96, 1.71], [3.54, 9.19, 9.6], [3.09, 5.37, 7.85], [3.69, 7.3, 3.84]], "Si": [[0.43, 1.4, 1.05], [8.42, 4.31, 0.87], [4.41, 8.95, 5.38], [7.79, 6.95, 5.89], [8.76, 4.27, 4.5], [1.23, 5.8, 9.71], [2.2, 5.47, 3.81], [8.08, 0.01, 4.94], [5.58, 1.0, 2.04], [5.55, 5.77, 3.45], [4.89, 5.25, 9.2], [7.67, 7.86, 8.72]], "W": [[0.45, 10.03, 5.08], [1.4, 1.48, 3.38], [4.2, 7.63, 7.81], [6.45, 3.01, 9.34], [1.12, 2.0, 6.14], [3.14, 8.33, 1.69], [8.73, 10.4, 8.99], [9.54, 7.88, 2.11], [2.64, 1.01, 8.22], [7.3, 2.49, 5.99], [9.61, 4.19, 8.92], [5.63, 7.3, 10.4]]}}, "density": {"method": "The volume that VASP's r²SCAN gave after the learned potential's quench.", "known_error": "Against 31 measured amorphous metals it was 3% high on average, and its root-mean-square error in a change was 9%.", "g_per_cm3": 10.3}}